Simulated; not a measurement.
{"formula": "HoPO4", "space_group": "I4_1/amd", "property": "relaxed structure and ground state", "method": {"name": "LDA", "program": "our DFT code", "in_general": "The crystal is relaxed with density functional theory in our DFT code, a plane-wave PAW code, using LDA, the local density approximation, with spin. DFT starts from a learned potential's guess (PET-MAD or PET-OMat) where that lies near the starting structure, and from the starting structure too where the guess goes far. A few collinear magnetic orders are tried wherever a moment survives, and the relaxation keeps the starting symmetry unless such an order lowers it. All this is at 0 K, for perfectly ordered crystals, without zero-point energy, spin–orbit coupling, a Hubbard U or long-range dispersion forces.", "caveats": ["Holding 4f in the core can leave false steps in formation energy against La and Lu, which keep it in the valence. We haven't measured them in LDA. A frozen 4f shell overstates the lanthanides' contraction. In our r²SCAN tests against measured cells, insulators' volumes were typically 2% too large with Pr or Nd and 1 to 2% too small with Dy to Tm, against 0.5% too large with Y, La or Lu.", "Its PAW files were made for PBE, and in tests two programs' LDA formation energies typically differed by 0.01 eV per atom, and by 0.02 in oxides.", "Our PAW files hold the 4f electrons of Ho in the core, as those of a trivalent ion, so its 4f moments and levels are left out unless a method treats that shell by name."]}, "notes": ["Ho is calculated as trivalent, with its 4f electrons held in the core, so their moment and levels are left out. Its PAW file is pslibrary's, regenerated by Quantum ESPRESSO 7.5's atomic code with an added f projector that was set by agreement with VASP.", "Holding 4f in the core can leave false steps in formation energy against La and Lu, which keep it in the valence. We haven't measured them in LDA. A frozen 4f shell overstates the lanthanides' contraction. In our r²SCAN tests against measured cells, insulators' volumes were typically 2% too large with Pr or Nd and 1 to 2% too small with Dy to Tm, against 0.5% too large with Y, La or Lu."], "values": {"volume_Å3_per_atom": 11.35, "density_g_per_cm3": 6.34, "formation_energy_eV_per_atom": -3.432, "band_gap_eV": 6.25, "least_direct_gap_eV": 6.27, "magnetic_order_without_4f_moments": "none"}, "structure": {"origin_choice": 2, "cell": {"a": 6.776, "c": 5.93}, "sites": [["Ho", "4a", 0, 0.75, 0.125], ["P", "4b", 0, 0.25, 0.375], ["O", "16h", 0, 0.0731, 0.2128]], "relaxed_in": "LDA", "starting_structure": "a measured one from the Crystallography Open Database", "before_relaxation": {"space_group": "I4_1/amd", "origin_choice": 2, "cell": {"a": 6.877, "c": 6.018}, "sites": [["Ho", "4a", 0, 0.75, 0.125], ["P", "4b", 0, 0.25, 0.375], ["O", "16h", 0, 0.0757, 0.2165]]}}, "measured": ["Measured at an unlisted temperature: a = 6.877 Å and c = 6.018 Å (Ni et al., American Mineralogist 80, 21, 1995; COD 9001657). The relaxed volume is 4.3% smaller. In the measured cell, the relaxed fractional coordinates put every atom within 0.03 Å of its measured place."], "notes_on_the_results": {"notes": ["Relaxed HoPO₄: space group I4_1/amd, 12 atoms in the primitive cell, 11.35 Å³ per atom, 6.34 g/cm³", "Neighbours: Ho has 8 O (4 at 2.25 and 4 at 2.33 Å) [distorted HoO₈ triangular dodecahedron]. P has 4 O at 1.54 Å. O has 1 P at 1.54 Å and 2 Ho at 2.25 and 2.33 Å. The shortest Ho–Ho distance is 3.70 Å.", "Formation energy: −3.432 eV per atom, from hcp Ho (space group P6_3/mmc), black P (space group Cmce; measured enthalpies start from red P or else from white P, which lies higher) and O₂ molecules.", "Magnetism: no moments survive from a start with parallel spins. Ho's 4f moment is left out, since its 4f electrons are held in the core.", "Band gap (LDA): 6.25 eV, indirect, from Γ to a point near k = (0.36, 0.36, 0). The least direct gap is 6.27 eV, at Γ. Here k is in the reciprocal axes of the conventional cell."]}, "run_times": {"this_calculation": ["Our DFT code, LDA single point, 2 runs (12 atoms): 9 s (4×4×4 k-mesh, spin-polarised) and 9 s (256 k-points) on 4 vCPUs (Intel Xeon).", "Our DFT code, LDA relaxation (12 atoms, 4×4×4 k-mesh, 7 steps): 13 s on 4 vCPUs (Intel Xeon).", "Our DFT code, LDA single point with band energies, 2 runs (12 atoms, 4×4×4 k-mesh): 5 s (bands at 10 k-points) and 11 s (bands at 50 k-points) on 4 vCPUs (Intel Xeon).", "Together these used 3.1 vCPU-minutes."]}}